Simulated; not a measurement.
{"formula": "Rb2TlFeO4", "space_group": "I-4", "property": "magnetic ground state among collinear orders", "method": {"name": "r²SCAN+U (U = 2.5 eV on Fe)", "program": "dft", "known_error": "On oxides and halides with a U in our tests, it told rightly whether a magnet has a net moment or is an antiferromagnet in 158 of 184, missed measured ordered moments by 0.3 μB on average, and gave an order to 10 of 11 that really have none. Its competing phases and elements may have used any of our builds. Put on one zero, their energies agreed within 0.13 meV per atom in nine of ten, but about one magnetic run in fifty ended in another state."}, "notes": ["The moments are spins alone, and a site's is that within a sphere whose radius is about 0.4 of its atom's shortest bond.", "The values with spin–orbit coupling rest on a further run, with no atom moved and the spins started along c. All the others leave it out.", "In our tests on oxides, the gap in r²SCAN with a U missed measured ones by 0.5 eV on average, and was about as often too wide as too narrow."], "caution": "Some of these results are doubtful; see the notes after them.", "values": {"magnetic_order": "antiferromagnetic", "kind_of_order_is_decided_in_this_method": true, "net_moment_μB_per_formula_unit": 0.0, "site_moments_μB": {"Fe": [3.74, -3.74], "O": [0.13, -0.13]}, "with_spin_orbit": {"sizes_of_spin_moments_μB": {"Fe": 3.74}}, "without_it_on_the_same_k_points": {"sizes_of_spin_moments_μB": {"Fe": 3.74}}, "list_of_orders": [{"order": "the ground state's order (spins opposed in all of the Fe–Fe pairs at 5.86 Å and none at 6.13 Å)", "energy_meV_per_magnetic_atom": -12.5}, {"order": "spins opposed in half of the Fe–Fe pairs at 5.86 Å and all at 6.13 Å", "energy_meV_per_magnetic_atom": -10.5}, {"order": "spins opposed in half of the Fe–Fe pairs at 5.86 Å and half at 6.13 Å", "energy_meV_per_magnetic_atom": -8.5}, {"order": "parallel spins", "energy_meV_per_magnetic_atom": 0}]}, "structure": {"cell": {"a": 6.137, "c": 7.887}, "sites": [["Rb", "2a", 0, 0, 0], ["Rb", "2c", 0, 0.5, 0.25], ["Tl", "2b", 0, 0, 0.5], ["Fe", "2d", 0, 0.5, 0.75], ["O", "8g", 0.1401, 0.275, 0.6295]], "relaxed_in": "r²SCAN+U (U = 2.5 eV on Fe)", "starting_structure": "a calculated one from the Alexandria database"}, "ground_state": {"method": "r²SCAN+U", "program": "dft", "energy_above_hull_meV_per_atom": 54}, "notes_on_the_results": {"notes": ["By their coarse meshes of k-points, the list's energies can be several meV off.", "Spins are opposed in all of the Fe–Fe pairs at 5.86 Å and in none at 6.14 Å. The spins form alternating (001) layers, 3.9 Å apart.", "This is the lowest state found from five collinear starts. The list's distances and energies, per Fe, are from rougher runs with fewer k-points, on the structure relaxed from parallel spins. With the two compared states relaxed and with the full k-points, this state lies 12.8 meV per Fe below parallel spins. The list leaves out the state without moments, which lies at +3500."]}}